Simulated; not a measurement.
{"formula": "SrLaSeS", "space_group": "R3m", "property": "electric field gradients and quadrupole couplings", "method": {"name": "r²SCAN+rVV10", "program": "dft", "known_error": "In our tests on 74 crystals, 83 quadrupole couplings of various elements lay typically 10% from the measured ones, and within 25% four times in five, though small ones can be far off."}, "notes": ["The gradients are for atoms at rest. Vzz is the tensor's principal value of largest size. A coupling is the size of eQVzz/h, for the isotope's tabulated quadrupole moment Q (Stone, IAEA, INDC(NDS)-0833, 2021)."], "caution": "Some of these results are doubtful; see the notes after them.", "structure": {"cell": {"a": 4.238, "c": 21.191}, "sites": [["Sr", "3a", 0, 0, 0], ["La", "3a", 0, 0, 0.4929], ["Se", "3a", 0, 0, 0.2454], ["S", "3a", 0, 0, 0.7475]], "relaxed_in": "r²SCAN+rVV10", "starting_structure": "a calculated one from the Alexandria database"}, "values": {"sites": {"Sr": {"Vzz_1e21_V_per_m2": -0.54, "asymmetry": 0.0, "isotope": "87Sr", "quadrupole_coupling_size_MHz": 4.0, "highest_NQR_line_MHz": 0.667}, "La": {"Vzz_1e21_V_per_m2": -0.08, "asymmetry": 0.0, "Vzz_axis": "along c", "isotope": "139La", "quadrupole_coupling_size_MHz": 0.378, "highest_NQR_line_MHz": 0.081}, "Se": {"Vzz_1e21_V_per_m2": 0.94, "asymmetry": 0.0}, "S": {"Vzz_1e21_V_per_m2": -0.24, "asymmetry": 0.0, "isotope": "33S", "quadrupole_coupling_size_MHz": 0.406, "highest_NQR_line_MHz": 0.203}}}, "ground_state": {"method": "r²SCAN+rVV10", "program": "dft", "energy_above_hull_meV_per_atom": 76, "magnetic_order": "none"}, "notes_on_the_results": {"notes": ["At Sr, Se and S, a coarser mesh of k-points may change the gradient by up to a quarter, or by 0.04 × 10²¹ V/m² where it is small."]}, "run_times": {"this_property": ["r²SCAN+rVV10 single point with electric field gradients, 2 runs (4 atoms): 15 s (4,000 k-points) and 22 s (8,788 k-points) on 16 vCPUs (AMD EPYC)."]}}